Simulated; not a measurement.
{"property": "adsorption energy", "adsorbate": "RuO4", "adsorbate_name": "ruthenium tetroxide", "adsorbate_formula": "O4Ru", "surface": "bare Cu(111)", "series": ["Adsorption of compounds of Ru on bare Cu(111), changing the ligands", "Adsorption of RuO4 on the close-packed faces of bare metals, changing the metal", "Adsorption of RuO4 on the metals, nitrides and oxides that meet in selective deposition, changing the surface"], "definition": "The energy of the slab with one adsorbate, less those of the relaxed clean slab and the free adsorbate, so that a negative one means binding. It has no zero-point, thermal or spin–orbit term.", "method": "Plane-wave PAW DFT, with a dipole correction and Gaussian smearing of 0.2 eV, extrapolated to none. r²SCAN+rVV10 relaxed the slabs at a cutoff of 570 eV with a shifted 2×2 mesh, and their energies are single points with a shifted 4×4 mesh. rev-vdW-DF2 and vdW-DF2 each relaxed the lowest structure and its references again, with no search of its own (so a looser form may be lower in it) and with the slab scaled to its own lattice, at 510 eV (570 for vdW-DF2). The free adsorbate is in a box, at Γ with 0.01 eV of smearing. The DFT code's cutoffs are the middle of a smooth edge, and its single points have its search for lower electronic states. The slab's runs have no spin, and that with the adsorbate was tested for a magnetic state.", "slab": "The slab was cut from the bulk crystal, with 4 atomic layers. The lowest 2 are held at the bulk's places. Its cell has 64 Cu, and one adsorbate on one side, which is 1.14 per nm².", "search": "The learned potential PET-MAD with D3 and another learned potential proposed poses from 208 starts and 48 further moves. DFT took a few steps in 10 trials, and went on to relax 2. The search was for the whole molecule, and didn't look for its reactions, whose products may lie much lower. Starts were put in contact, so a barrier may lie between the gas and a structure here.", "known_errors": "Against 16 measured energies of NH₃ and small organic molecules on Cu, Ag, Au and Pt, r²SCAN+rVV10 failed our check. It missed them by 0.22 eV on average (31% of their mean), always binding too strongly, and changes between like cases by 0.22 eV (42%). The other methods' errors in the energies were 11% in rev-vdW-DF2, 34% in vdW-DF2 and 55% in RPBE (4 cases). None of those adsorbates had Ru. Against the RPA on its own structures, on Cu, Ru, Mo and TiN, r²SCAN+rVV10 bound molecules more strongly by 0.42 eV on average (44%, in 38 cases), and atoms and radicals by 0.45 eV (12%, in 17). rev-vdW-DF2 did so by 21% and 13%. In 70 random cases, two searches that were at least as thorough as this one differed by over 0.05 eV in five (by up to 1.2 eV, or about 50%), and in a sixth only one of them found a minimum with the molecule whole. So a lower structure is missed in a few per cent or more. In 25 cases, 1.3 to 2 times the area moved the energy by 0.02 eV on average (1%), and 0.19 at most. On ten metallic faces two more held layers moved CO's and O's energies by 0.06 eV on average (2%), and by 0.13 at most.", "adsorption_energy_eV": {"r²SCAN+rVV10": -3.62, "rev-vdW-DF2": -2.73, "vdW-DF2": -2.46}, "agreement": "The 3 functionals agree on the sign. They span 1.16 eV, or 32% of r²SCAN+rVV10's value.", "log10_of_the_desorption_rate_per_s": {"about": "Only an estimate, which takes the binding energy for the barrier. Its prefactor of 1e16 per second is assumed, and could be off by two or three powers of ten. Each 0.1 eV of error in the energy is about another, and r²SCAN+rVV10 mostly binds too strongly, so the true rate is probably higher, and may lie outside the range. A reaction may come first.", "150 °C": {"r²SCAN+rVV10": -27, "range_over_the_functionals": [-27, -13]}, "300 °C": {"r²SCAN+rVV10": -16, "range_over_the_functionals": [-16, -6]}}, "in_r²SCAN+rVV10": {"geometry": {"about": "A bond here is a distance within 0.4 Å of the sum of two covalent radii, or 0.3 Å with H.", "binding": "Its Ru is bonded to 1 Cu of the surface; 3 of its O are each bonded to 3 Cu of the surface.", "bonds_to_the_surface": {"adsorbate Ru (which had bonds to 4 O) to surface Cu": {"ang": [2.65], "bond_index_ICOBI": [0.06]}, "adsorbate O (which had bonds to 1 Ru) to surface Cu": {"ang": [1.98, 1.98, 1.98, 1.98, 1.98, 1.98, 2.21, 2.21, 2.23], "bond_index_ICOBI": [0.21, 0.21, 0.2, 0.2, 0.2, 0.2, 0.11, 0.11, 0.11]}}, "height_of_its_lowest_O_over_the_outermost_Cu_ang": 1.4, "its_most_changed_bonds_free_and_adsorbed_ang": {"Ru–O": [[1.682, 1.911], [1.682, 1.909], [1.682, 1.909], [1.682, 1.657]]}, "largest_move_in_the_slab_but_for_H_ang": {"Cu": 0.16}, "shortest_distance_to_its_periodic_images_ang": 7.35}, "parts_of_the_energy_eV": {"straining_the_slab": 0.26, "straining_the_adsorbate": 4.02, "joining_the_two_in_those_shapes": -7.9}, "rVV10's_term_within_the_whole_eV": -0.46, "bader_charges_e": {"net_on_the_adsorbate's_atoms": -1.92, "at_its_closest_bonds_before_and_after": {"adsorbate Ru (which had bonds to 4 O)": [2.42, 1.81], "adsorbate O (which had bonds to 1 Ru)": [-0.61, -1.01], "surface Cu": [-0.03, 0.32]}}, "dipole_of_the_free_adsorbate_debye": 0.0, "work_function_clean_and_covered_eV": [4.93, 5.49], "d_band_centre_of_the_clean_site_from_the_fermi_level_eV": {"Cu": -2.6}, "vibrations": {"about": "Harmonic and unscaled. The slab is fixed but for atoms bonded to the adsorbate (unless 6.5 or more times as heavy as their partner), so some modes are partly the slab's. The zero-point change is with all of it fixed. The adsorbed list has only modes with over 12% of their kinetic energy on the adsorbate, so it may lack the Cu–Ru stretching against the surface, in which mostly the slab's lighter atom moves. Modes against the surface are rough, and those under 100 cm⁻¹ aren't listed.", "free_per_cm": [987, 986, 986, 966, 363, 363, 363, 336, 336], "adsorbed_per_cm": [981, 582, 579, 576, 353, 353, 345, 330, 327, 300, 265, 203, 203, 200, 154, 149, 148, 147, 145, 144, 114, 112, 110], "change_of_zero_point_energy_on_adsorption_eV": -0.03}, "other_relaxed_structures": [{"binding": "1 of its O is bonded to 1 Cu of the surface; 2 of its O are each bonded to 3 Cu of the surface.", "closest_bonds": ["adsorbate O (which had bonds to 1 Ru) to surface Cu, 1.88 Å", "adsorbate O (which had bonds to 1 Ru) to surface Cu, 2.02 Å"], "energy_from_the_same_zero_eV": -2.99}], "structure": {"about": "In Å, from the slab's nearest atom, with z along the outward normal.", "cell_ang": [[10.07, 0.0, 0.0], [-5.035, 8.721, 0.0], [0.0, 0.0, 23.0]], "adsorbate": ["Ru -1.26 2.24 2.43", "O -1.27 3.80 1.33", "O -2.62 1.46 1.33", "O 0.10 1.45 1.34", "O -1.24 2.22 4.08"], "nearest_atoms_of_the_slab": ["Cu 0.00 0.00 0.00", "Cu 1.30 2.26 0.00", "Cu 0.03 4.48 0.00", "Cu -2.56 0.00 0.00", "Cu -2.58 4.48 0.01", "Cu -3.86 2.26 0.01", "Cu -1.28 2.24 -0.23", "Cu 2.53 0.05 -0.10", "Cu -1.28 6.64 -0.10", "Cu -5.08 0.05 -0.10", "Cu -3.78 0.79 -2.08", "Cu -1.27 5.13 -2.08", "Cu 1.24 0.79 -2.09", "Cu -2.54 2.98 -2.11", "Cu -1.27 0.77 -2.11", "Cu 0.00 2.98 -2.11"]}}, "as_the_other_functionals_relaxed_it": {"rev-vdW-DF2": {"lattice_longer_by_percent": 1.3, "bond_from_its_Ru_to_Cu_ang": 2.68}, "vdW-DF2": {"lattice_longer_by_percent": 5.4, "bond_from_its_Ru_to_Cu_ang": 2.78}}, "orbital_levels_from_the_vacuum_eV": {"about": "An empty level within 1.2 eV of the vacuum is left out.", "r²SCAN+rVV10": {"free_adsorbate": {"highest_filled": -9.23, "lowest_empty": -5.73}}}, "runs_below": "They are those on the slab with its adsorbate, and any that ran out of memory. The references' had like inputs, and are left out with their warnings. The first steps were stopped after six on purpose, which the DFT code can call a failure.", "run_times": ["relaxations with a learned potential, and not DFT (69 atoms): 24 s on one shared H100.", "search for poses with the learned potential PET-MAD-S 1.6.0 and D3 (69 atoms): 610 s on 16 vCPUs (AMD EPYC).", "r²SCAN+rVV10 first steps from several poses in the DFT code, 3 runs (69 atoms): 250 to 373 s each on 8 vCPUs (AMD EPYC).", "r²SCAN+rVV10 forces at displaced structures, for vibrations, in the DFT code (69 atoms): 2,866 s on 8 vCPUs (AMD EPYC).", "r²SCAN+rVV10 single point (69 atoms): 1,619 s on 16 vCPUs (AMD EPYC).", "r²SCAN+rVV10 single point (69 atoms): 559 s on 8 vCPUs (AMD EPYC).", "rev-vdW-DF2 relaxation (69 atoms): 76 s on 8 vCPUs (AMD EPYC).", "rev-vdW-DF2 single point (69 atoms): 79 s on 16 vCPUs (AMD EPYC).", "vdW-DF2 relaxation (69 atoms): 94 s on 8 vCPUs (AMD EPYC).", "vdW-DF2 single point (69 atoms): 82 s on 16 vCPUs (AMD EPYC)."]}